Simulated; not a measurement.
{"formula": "Ag2Au3Ge", "space_group": "P2_1/m", "property": "Bader charges", "method": {"name": "r²SCAN, with Bader's analysis of the density", "program": "our DFT code", "known_error": "In our tests on over 100 crystals, our DFT code's and VASP's mean charges of an element differed by 0.01 e in the median, and by about 0.3 e at most, in perchlorates, where our DFT code's match a calculation with all the electrons."}, "notes": ["Sites are numbered by element in the order of the structure's list, and are given only where an element's atoms differ by 0.05 e or more.", "A Bader charge is not an oxidation state: in a salt it's usually smaller, and in an alloy it also counts how the atoms share the space.", "Our own script averages the atoms' charges, and gives any maximum of the density on a bond between two like atoms of a non-metal or metalloid to those atoms.", "Electrons between the atoms, as in an electride, count as an atom's unless the density has a maximum there.", "The values leave out spin–orbit coupling."], "structure": {"cell": {"a": 5.777, "b": 4.588, "c": 7.984, "beta": 90.89}, "sites": [["Ag", "2e", 0.1262, 0.25, 0.4406], ["Ag", "2e", 0.8732, 0.25, 0.1065], ["Au", "2e", 0.3616, 0.25, 0.0778], ["Au", "2e", 0.6248, 0.25, 0.4143], ["Au", "2e", 0.8784, 0.25, 0.7585], ["Ge", "2e", 0.4168, 0.25, 0.7513]], "relaxed_in": "r²SCAN", "starting_structure": "a calculated one from the Alexandria database"}, "values": {"mean_charges_e": {"Ag": 0.23, "Au": -0.31, "Ge": 0.47}, "charges_of_unlike_sites_e": {"Au1": -0.26, "Au2": -0.35, "Au3": -0.32}, "mean_basin_volumes_Å3": {"Ag": 16.0, "Au": 19.6, "Ge": 14.9}}, "ground_state": {"method": "r²SCAN", "program": "our DFT code", "energy_above_hull_meV_per_atom": 78, "magnetic_order": "none"}, "run_times": {"this_property": ["Our DFT code, r²SCAN single point with Bader charges (12 atoms, 420 k-points): 23 s on 16 vCPUs (AMD EPYC)."]}}